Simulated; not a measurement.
{"formula": "Ba2NpN3", "space_group": "Cmme", "property": "orbital make-up of the electronic states", "method": {"name": "r²SCAN, with Löwdin's projections of the states", "program": "our DFT code", "known_error": "In our tests on 61 crystals, our DFT code and VASP agreed within 0.05 eV on a centre and 1 point on a share nine times in ten, but another choice of orbitals often changes a share by 10 to 60% of itself, and typically moves a centre by 0.1 eV, or by 0.3 for an early metal's d and 0.7 for a metal's p."}, "notes": ["Our DFT code projects the states on free atoms' orbitals, made orthogonal by Löwdin's method, and our own script averages over energy, so counts and shares are approximate.", "A shell's centre is the mean energy of the middle 80% of its filled states, over all its element's atoms, and its marks are the means around their 10% and 90% points. Its count includes its share of the bonds, so a formally empty shell has one too.", "What a shell has below the lowest energy that is counted, as in the 2s bands of N, O and F, is left out, so its count can be short.", "Energies are from the valence-band top, and states are counted down to −12 eV, or −17 for Ba 5p. A shell may have gaps between its marks, so its centre is a mean and needn't be a level. Weight in a distant band can pull a mark far out, and the centre too.", "In reality the 5f states of Np are much changed by spin–orbit coupling and by correlation, which are left out, so their figures are only a rough guide.", "The shares of the highest filled and the lowest empty state are means over any states that are degenerate with them. Those within 0.3 eV can differ, since a flatter band nearby can outweigh that state.", "The rest of the states lies in shells that aren't named, such as most elements' outer s, or in no orbital, as between the atoms. Most metals' empty p shells aren't projected on, so their neighbours' counts and shares take in part of that weight.", "The empty d shell of Ba is projected on for the shares, and not for the counts.", "The d shells of Ba and Np are wide enough to take in part of the neighbours' states, so their weight in the filled states can be too high.", "These states are calculated without spin–orbit coupling, which would split Ba 5p.", "The remaining notes are on the crystal's structure and ground state.", "A partly filled 5f shell has several states in r²SCAN, and a calculation can end in one that is up to 0.1 eV per atom above the lowest, with another gap and another ranking of the magnetic orders.", "The ground state's moments on neptunium are the spins alone, without the orbital moments that spin–orbit coupling brings. The real moments on neptunium, and their order, may be quite different, or they may vanish.", "r²SCAN puts the filled 5f levels of neptunium too high and the empty ones too low, so the real gap may be much wider than r²SCAN's.", "The ground state's two gaps alone don't show whether spin–orbit coupling has inverted the bands.", "With spin–orbit coupling a gap in r²SCAN is usually too narrow, unless the bands are inverted, so it needn't be nearer the real one than the gap without.", "r²SCAN can choose the wrong magnetic order, or give one to a crystal that really has none."], "structure": {"cell": {"a": 6.113, "b": 13.705, "c": 5.962}, "sites": [["Ba", "8m", 0, 0.0986, 0.2364], ["Np", "4g", 0, 0.25, 0.7469], ["N", "4e", 0.25, 0.25, 0], ["N", "8m", 0, 0.1072, 0.7303]], "relaxed_in": "r²SCAN", "starting_structure": "a calculated one from the Alexandria database"}, "values": {"filled_shells": {"Ba 5p": {"electrons_per_atom": 5.9, "centre_eV": -12.99, "lower_mark_eV": -13.8, "upper_mark_eV": -11.9}, "Np 6d": {"electrons_per_atom": 2.2, "centre_eV": -2.89, "lower_mark_eV": -4.7, "upper_mark_eV": -1.2}, "Np 5f": {"electrons_per_atom": 4.0, "centre_eV": -1.19, "lower_mark_eV": -2.8, "upper_mark_eV": -0.3}, "N 2p": {"electrons_per_atom": 4.0, "centre_eV": -2.32, "lower_mark_eV": -3.4, "upper_mark_eV": -1.0}}, "shares_within_0.3_eV_of_the_valence_band_top_percent": {"Np 5f": 36, "N 2p": 34, "Ba 5d": 14, "Np 6d": 7, "the rest": 9}, "shares_within_0.3_eV_of_the_conduction_band_bottom_percent": {"Np 5f": 68, "Np 6d": 11, "Ba 5d": 11, "N 2p": 4, "the rest": 6}, "shares_of_the_highest_filled_state_percent": {"N 2p": 55, "Np 5f": 21, "Ba 5d": 13, "the rest": 11}, "shares_of_the_lowest_empty_state_percent": {"Np 5f": 67, "Ba 5d": 14, "Np 6d": 10, "N 2p": 1, "the rest": 8}}, "ground_state": {"method": "r²SCAN", "program": "our DFT code", "energy_above_hull_meV_per_atom": 11, "magnetic_order": "antiferromagnetic"}, "notes_on_the_results": {"notes": ["The highest energy at which Ba 5p holds most of the states is −12.24 eV, with no empty range between that and the next filled states.", "The remaining notes are on the crystal's structure and ground state.", "The crystal lies 11 meV per atom above another structure of this formula, one built by analogy with a form of Ba₂PuN₃, in space group Cmcm."]}, "run_times": {"this_property": ["Our DFT code, r²SCAN single point with density of states, 2 runs (24 atoms, 108 k-points, 500-point k-mesh for the density of states, spin-polarised): 64 s to 3.1 min each on 16 vCPUs.", "Of these, the runs added for the analysis of the shells (methods run: r²SCAN) used 50 vCPU-minutes.", "Of these, the runs added for the analysis of the band edges (methods run: r²SCAN) used 17 vCPU-minutes.", "A calculation may also rest on runs that weren't added for it."]}}